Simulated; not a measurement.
{"series": "Binding of L, with a charge of −1, to give Sn(IV) with 3 × L, at a net charge of +1", "what_changes": "the ligand L", "about": "These values are gathered from the members' own records, and the series may have further members that aren't given here. A pair of members is compared in the methods that have both. The methods disagree on it if two put it in opposite orders, each by more than any stated margin, and it's otherwise too close to tell if one is within that margin. Signs are counted likewise. A percentage is null where the mean size is within the margin. Agreement between methods doesn't show that they're right.", "quantities": [{"quantity": "log₁₀ K of binding, with 12 outer waters", "methods_and_checks": ["Single points in def2-TZVPD and SMD water, with any CCSD(T) in a local approximation (DLPNO) and near its basis limit, on B3LYP-D4's structures and vibrations of the lowest forms that a learned potential proposed, at 25 °C. Any CCSD(T) has ωB97M-V's outer waters. All methods share their arrangements, which scatter by about 6 kJ/mol a solute, so small differences between members may be chance. Against 553 binding constants that were measured, or follow from measured constants, ωB97M-V's values with 12 outer waters were 2.5 powers of ten off on average (50% of their mean size), with a mean error of +1.8. The other methods' average misses were: PBE0-D3(BJ) 3.3, r²SCAN-D4 2.9, CCSD(T) 2.5 (on 131). Between like-charged cases that differ only in the ion or the ligand, the 2741 changes were off by 67% of their measured mean size, and 92% of the 1754 of a power of ten or more had the right sign. Within one oxidation state, the 2708 changes were off by 67% of their measured mean size, and 92% of the 1736 of a power of ten or more had the right sign. The check of ωB97M-V, whose marks were 2 powers of ten, 50% and 85%, was missed."], "members": [{"member": "chloride, as Cl⁻", "note": "[SnCl₂(H₂O)₄]²⁺ + Cl⁻ ⇌ [SnCl₃(H₂O)₃]⁺ + H₂O.", "ωB97M-V": 3.8, "PBE0-D3(BJ)": 3.2, "r²SCAN-D4": 2.8, "CCSD(T)": 5.2}, {"member": "fluoride, as F⁻", "note": "[SnF₂(H₂O)₄]²⁺ + F⁻ ⇌ [SnF₃(H₂O)₃]⁺ + H₂O.", "ωB97M-V": 4.6, "PBE0-D3(BJ)": 3.8, "r²SCAN-D4": 3.5, "CCSD(T)": 6.7}], "agreement": {"margin": 0.5, "all methods": {"on_each_member's_sign": {"agree": 2, "disagree": 0}, "on_each_pair's_order": {"agree": 1, "disagree": 0}}, "PBE0-D3(BJ) against ωB97M-V": {"on_each_member's_sign": {"agree": 2, "disagree": 0}, "on_each_pair's_order": {"agree": 1, "disagree": 0}, "mean_difference": -0.7, "mean_absolute_difference_as_percent_of_the_mean_size": 16.7, "mean_absolute_difference_in_changes_between_members_as_percent_of_their_mean_size": 25.0}, "r²SCAN-D4 against ωB97M-V": {"on_each_member's_sign": {"agree": 2, "disagree": 0}, "on_each_pair's_order": {"agree": 1, "disagree": 0}, "mean_difference": -1.05, "mean_absolute_difference_as_percent_of_the_mean_size": 25.0, "mean_absolute_difference_in_changes_between_members_as_percent_of_their_mean_size": 12.5}, "CCSD(T) against ωB97M-V": {"on_each_member's_sign": {"agree": 2, "disagree": 0}, "on_each_pair's_order": {"agree": 1, "disagree": 0}, "mean_difference": 1.75, "mean_absolute_difference_as_percent_of_the_mean_size": 41.7, "mean_absolute_difference_in_changes_between_members_as_percent_of_their_mean_size": 87.5}}}, {"quantity": "log₁₀ K of binding, with no outer waters", "methods_and_checks": ["Single points in def2-TZVPD and SMD water, with any CCSD(T) in a local approximation (DLPNO) and near its basis limit, on B3LYP-D4's structures and vibrations of the lowest forms that a learned potential proposed, at 25 °C. Each species' form was chosen by ωB97M-V, allowing for outer waters, and so needn't be its lowest without them, or in another method. Against 553 binding constants that were measured, or follow from measured constants, ωB97M-V's values with no outer waters were 9.3 powers of ten off on average (185% of their mean size), with a mean error of +9.3. The other methods' average misses were: PBE0-D3(BJ) 10.0, r²SCAN-D4 10.1, LC-ωPBE-D3(BJ) 10.4, CCSD(T) 9.1 (on 188). Between like-charged cases that differ only in the ion or the ligand, the 2741 changes were off by 121% of their measured mean size, and 93% of the 1754 of a power of ten or more had the right sign. Within one oxidation state, the 2708 changes were off by 120% of their measured mean size, and 93% of the 1736 of a power of ten or more had the right sign. The check of ωB97M-V, whose marks were 2 powers of ten, 50% and 85%, was missed."], "members": [{"member": "chloride, as Cl⁻", "note": "[SnCl₂(H₂O)₄]²⁺ + Cl⁻ ⇌ [SnCl₃(H₂O)₃]⁺ + H₂O.", "ωB97M-V": 17.6, "PBE0-D3(BJ)": 18.6, "r²SCAN-D4": 18.2, "LC-ωPBE-D3(BJ)": 18.1, "CCSD(T)": 19.0}, {"member": "fluoride, as F⁻", "note": "[SnF₂(H₂O)₄]²⁺ + F⁻ ⇌ [SnF₃(H₂O)₃]⁺ + H₂O.", "ωB97M-V": 27.8, "PBE0-D3(BJ)": 27.9, "r²SCAN-D4": 29.0, "LC-ωPBE-D3(BJ)": 27.1, "CCSD(T)": 29.9}], "agreement": {"margin": 0.5, "all methods": {"on_each_member's_sign": {"agree": 2, "disagree": 0}, "on_each_pair's_order": {"agree": 1, "disagree": 0}}, "PBE0-D3(BJ) against ωB97M-V": {"on_each_member's_sign": {"agree": 2, "disagree": 0}, "on_each_pair's_order": {"agree": 1, "disagree": 0}, "mean_difference": 0.55, "mean_absolute_difference_as_percent_of_the_mean_size": 2.4, "mean_absolute_difference_in_changes_between_members_as_percent_of_their_mean_size": 8.8}, "r²SCAN-D4 against ωB97M-V": {"on_each_member's_sign": {"agree": 2, "disagree": 0}, "on_each_pair's_order": {"agree": 1, "disagree": 0}, "mean_difference": 0.9, "mean_absolute_difference_as_percent_of_the_mean_size": 4.0, "mean_absolute_difference_in_changes_between_members_as_percent_of_their_mean_size": 5.9}, "LC-ωPBE-D3(BJ) against ωB97M-V": {"on_each_member's_sign": {"agree": 2, "disagree": 0}, "on_each_pair's_order": {"agree": 1, "disagree": 0}, "mean_difference": -0.1, "mean_absolute_difference_as_percent_of_the_mean_size": 2.6, "mean_absolute_difference_in_changes_between_members_as_percent_of_their_mean_size": 11.8}, "CCSD(T) against ωB97M-V": {"on_each_member's_sign": {"agree": 2, "disagree": 0}, "on_each_pair's_order": {"agree": 1, "disagree": 0}, "mean_difference": 1.75, "mean_absolute_difference_as_percent_of_the_mean_size": 7.7, "mean_absolute_difference_in_changes_between_members_as_percent_of_their_mean_size": 6.9}}}, {"quantity": "the product's shortest bond from the centre to that ligand, in Å", "methods_and_checks": ["B3LYP-D4 in C-PCM water, with no outer waters. Each species' form was chosen by ωB97M-V, allowing for outer waters, and so needn't be its lowest without them, or in another method."], "members": [{"member": "chloride, as Cl⁻", "note": "In [SnCl₃(H₂O)₃]⁺.", "B3LYP-D4": 2.38}, {"member": "fluoride, as F⁻", "note": "In [SnF₃(H₂O)₃]⁺.", "B3LYP-D4": 1.956}]}]}